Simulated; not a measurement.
{"formula": "SmCrS3", "space_group": "Pnma", "property": "refractive index and optical absorption", "method": {"name": "r²SCAN by independent particles, moved to HSE06's gap, without excitons, local fields, phonons or spin–orbit coupling", "program": "our DFT code", "known_error": "We have no test on magnets or with 4f electrons held in the core, and in our tests on 54 other crystals with direct gaps over 1.2 eV, it missed the refractive index measured below the gap by 3% on average."}, "notes": ["In a magnet one shift for all transitions is crude, and those within an ion's own shell, which colour many such crystals, are missing. The 4f electrons of Sm are held in the core, so every transition from or to them is missing, and the real crystal can absorb light below these onsets.", "HSE06 can open a false gap in a magnetic chalcogenide, pnictide or intermetallic compound of V, Cr, Fe, Co or Ni that is really a metal, or make a real gap far too wide: in one of our tests three times the measured one.", "The onsets share the error of HSE06's gap. In our tests on 44 magnetic insulators of 3d metals, HSE06 missed the measured gap, mostly an edge of absorption, by 0.7 eV on average, and was usually too wide.", "The remaining notes are on the crystal's structure and ground state.", "The measured crystal that matches it was made under high pressure, and may be only metastable at normal pressure.", "Sm is calculated as trivalent, with its 4f electrons held in the core, so their moment and levels are left out. Its PAW file is pslibrary's, regenerated with an added f projector that was set by agreement with VASP.", "Sm's empty 4f level may really lie below the conduction band, and narrow the gap.", "r²SCAN can choose the wrong magnetic order, or give one to a crystal that really has none."], "caution": "Some of these results are doubtful; see the notes after them.", "structure": {"cell": {"a": 7.668, "b": 3.749, "c": 13.037}, "sites": [["Sm", "4c", 0.0908, 0.25, 0.1712], ["Cr", "4c", 0.345, 0.25, 0.949], ["S", "4c", 0.1943, 0.25, 0.7894], ["S", "4c", 0.3394, 0.25, 0.5058], ["S", "4c", 0.4833, 0.25, 0.1113]], "relaxed_in": "r²SCAN", "starting_structure": "a calculated one from the Materials Project"}, "values": {"refractive_index_at_long_wavelengths": 3.08, "electronic_permittivity": 9.5, "refractive_index_at_589_nm": 3.76, "refractive_index_at_589_nm_by_polarisation": {"along a": 3.77, "along b": 4.0, "along c": 3.51}, "birefringence_at_long_wavelengths": 0.205, "birefringence_at_589_nm": 0.489, "abbe_number": null, "onset_of_direct_absorption_at_1_per_μm_eV": 1.7, "onset_above_band_gap_eV": 0.64, "onset_of_direct_absorption_at_10_per_μm_eV": 2.18, "direct_absorption_at_589_nm_per_μm": 7.0, "efficiency_of_an_ideal_solar_cell_0.5_μm_thick_by_direct_absorption_percent": 18.1}, "ground_state": {"method": "r²SCAN", "program": "our DFT code", "energy_above_hull_meV_per_atom": 0, "magnetic_order_without_4f_moments": "antiferromagnetic"}, "notes_on_the_results": {"notes": ["Every transition is moved up by 0.41 eV, which makes the least direct gap 1.06 eV, as in HSE06. That is also its band gap.", "The transition across r²SCAN's least direct gap, at Γ, is weak: its Kane energy 2|p|²/m is 0.01 eV, as a mean over polarisations (0.00 along a, 0.00 along b and 0.03 along c). The first transition at that point whose mean Kane energy is 1 eV or more lies 0.64 eV higher.", "Direct absorption that is under 1 per μm, but can still matter in a thick piece, begins at the least direct gap of 1.06 eV.", "Some polarisation reaches 1 per μm at 1.68 eV, and at 1.91 eV all of them do, a spread of 0.23 eV. By axis, it is first reached at 1.91 eV along a, 1.68 eV along b and 1.87 eV along c.", "Up to 8 eV, the mean ε₂, smoothed, has peaks of 10 at 4.5 eV and 9.8 at 5.9 eV.", "Light of 589 nm lies above the direct gap, so the index there is the real part of a complex one, which we haven't tested and which can change fast with the wavelength. The mean index rises by 0.0523 from 656 to 486 nm, for an Abbe number of 52.8, which doesn't count, since the crystal absorbs at or near those wavelengths.", "Sunlight (AM1.5G) offers 45.2 mA/cm² above the band gap of 1.06 eV, of which a film 500 nm thick on a mirror, with no reflection at its front, absorbs 26.1. With only the radiative loss of a perfect absorber with that gap, a film's efficiency would be 18.1%.", "The remaining notes are on the crystal's structure and ground state.", "Against the structure on which the magnetic orders were first compared, the lowest one's relaxation strains the crystal by up to 1.6% and shifts atoms by up to 0.07 Å.", "Without a U, the gap in r²SCAN of a compound with moments on an open d shell can be several times too narrow."]}, "run_times": {"this_property": ["Our DFT code, HSE06 single point with band energies, 2 runs (20 atoms, 24 k-points, bands at 1 k-point, spin-polarised): 6.9 to 9.6 min each on 16 vCPUs (AMD EPYC).", "Our DFT code, PBEsol+U single point, 6 runs (20 atoms, 8 k-points, spin-polarised): 15 to 22 s each on 4 vCPUs (AMD EPYC), summing to 1.9 min.", "Our DFT code, PBEsol+U search for the lowest filling of the orbitals (20 atoms, 8 k-points, spin-polarised, light settings): 11 s on 4 vCPUs (AMD EPYC).", "Our DFT code, r²SCAN single point with independent-particle optics, 2 runs (20 atoms, 112 k-points, spin-polarised): 2.0 min (1 k-point for the optics, 68 empty bands) and 12 min (114 empty bands) on 16 vCPUs (AMD EPYC).", "Together these used 8.4 vCPU-hours."]}}